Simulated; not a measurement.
{"formula": "UFe8Al4", "space_group": "I4/mmm", "property": "relaxed structure and formation energy", "method": {"name": "r²SCAN", "program": "dft", "known_error": "On compounds of Pa to Cm in our tests, with or without rVV10, it missed over 50 measured formation enthalpies by 0.07 to 0.08 eV per atom and 147 volumes by 2.2% on average."}, "notes": ["A learned potential took the relaxation's first steps, and DFT finished it. No distortion of lower symmetry was looked for, except any that an order of spins or orbitals brings, so the crystal may be unstable against one.", "The values with spin–orbit coupling rest on a further run, with no atom moved and the spins started along c. All the others leave it out. With Pa to Cm we haven't tested the coupling's effect on the formation energy, which can differ much between functionals.", "The hull is built from a list of measured and predicted phases of these elements, in the same method. Most of those were relaxed by a learned potential and then loosely by DFT, which in a few left the potential's cell as it was.", "In our tests the cohesive energies of 22 transition metals missed by 0.4 eV per atom on average, and a compound carries its elements' errors in proportion.", "In our tests the cohesive energies of Th to Cm missed by up to 1 eV per atom.", "The states at the Fermi level are averaged over about 0.1 eV.", "A label such as Fe1 counts that element's sites, in the structure's order.", "Our list of phases has no other structure of this formula, so none was compared.", "r²SCAN puts the magnetic metals Cr, Fe and Co too low in energy beside many of their compounds, so one that has been made can seem unstable, most of all where that element is among its competing phases. In our tests, the formation energies of CoSb, Co₂P, Zr₂Co, HfCo₂, FeGe, FeSi and Cr₃Si lay about 0.1 to 0.2 eV per atom above measured ones, but those of Pt's alloys with Cr or Fe (CrPt₃, FePt, FePt₃ and Fe₃Pt) lay about as far below.", "A partly filled 5f shell has several states in r²SCAN, and a calculation can end in one that is up to 0.1 eV per atom above the lowest, with another gap and another ranking of the magnetic orders. In our tests, r²SCAN's volumes for metals with moments on uranium ran from 4% too small to 7% too large.", "The moments on uranium are the spins alone, without the orbital moment, which opposes the spin and is usually as large or larger. The real moments on uranium, and their order, may be quite different, and in many such metals they vanish.", "Uranium has no stable isotope, so this crystal is radioactive.", "DFT can miss strong correlation in the 5f bands of uranium, so the real states at the Fermi level may be quite different.", "r²SCAN can give a metal moments that are too large, or that the real one lacks, and can choose the wrong order."], "structure": {"cell": {"a": 8.633, "c": 4.843}, "sites": [["U", "2a", 0, 0, 0], ["Fe", "8f", 0.25, 0.25, 0.25], ["Fe", "8j", 0.2798, 0.5, 0], ["Al", "8i", 0.3492, 0, 0]], "relaxed_in": "r²SCAN", "before_relaxation": {"source": "a calculated one from the Materials Project", "left_out_as_compressed": true, "compared_with": "the relaxed cell, which is over 3% larger"}}, "values": {"formation_energy_eV_per_atom": -0.132, "energy_above_hull_meV_per_atom": 83, "cohesive_energy_eV_per_atom": 4.53, "band_gap_eV": 0.0, "states_at_fermi_level_per_eV_per_atom": 0.58, "unenhanced_sommerfeld_coefficient_mJ_per_K2_per_mol_of_atoms": 1.37, "density_g_per_cm3": 7.29, "volume_Å3_per_atom": 13.88, "magnetic_order": "ferrimagnetic", "kind_of_order_is_decided_in_this_method": true, "net_moment_μB_per_formula_unit": 15.82, "formation_energy_with_spin_orbit_eV_per_atom": -0.139, "band_gap_with_spin_orbit_eV": 0.0, "states_at_fermi_level_with_spin_orbit_per_eV_per_atom": 0.65, "dimensions_of_bonding": 3, "is_polar": false, "nearest_neighbours_Å": {"Fe–Fe": 2.42, "Al–Al": 2.6, "U–Al": 3.01}, "neighbours": {"U": "4 Al at 3.01 Å and 16 Fe (8 at 3.08 and 8 at 3.28 Å)", "Fe1": "6 Fe (2 at 2.42 and 4 at 2.49 Å), 4 Al at 2.62 Å and 2 U at 3.28 Å [icosahedron]", "Fe2": "6 Fe (4 at 2.49 and 2 at 2.69 Å), 4 Al (2 at 2.67 and 2 at 2.74 Å) and 2 U at 3.08 Å [distorted icosahedron]", "Al": "5 Al (1 at 2.60 and 4 at 3.04 Å), 8 Fe (4 at 2.62, 2 at 2.67 and 2 at 2.74 Å) and 1 U at 3.01 Å"}, "lowest_mixture_of_other_formulas": [{"formula": "Fe2Al", "space_group": "P-3m1", "share_of_atoms": 0.462, "formation_energy_eV_per_atom": -0.227, "structure_is_from": "Alexandria"}, {"formula": "Fe3Al", "space_group": "R-3m", "share_of_atoms": 0.308, "formation_energy_eV_per_atom": -0.188, "structure_is_from": "our own calculations"}, {"formula": "UFeAl", "space_group": "C2/m", "share_of_atoms": 0.231, "formation_energy_eV_per_atom": -0.225, "structure_is_from": "Alexandria"}], "energy_above_that_mixture_meV_per_atom": 83}, "notes_on_the_results": {"notes": ["The formation energy is relative to α-U, ferromagnetic bcc Fe and fcc Al.", "The relaxed crystal is itself among the listed phases, one from the Materials Project, and the Materials Project or the COD lists a sample in its space group."]}, "run_times": {"relaxation_and_ground_state": ["r²SCAN single point, 10 runs (13 atoms): from 20 s (256 k-points, light settings) to 1.7 min (256 k-points, spin-polarised, light settings) on 4 vCPUs (AMD EPYC), summing to 11 min.", "r²SCAN single point, 40 runs (spin-polarised): from 21 s to 6.0 min (both of those: 13 atoms, 256 k-points, light settings) on 16 vCPUs (AMD EPYC), summing to 57 min.", "r²SCAN relaxation, 2 runs (13 atoms, 256 k-points, spin-polarised): 83 s (6 steps) and 1.8 min (2 steps) on 16 vCPUs (AMD EPYC).", "r²SCAN single point with band energies (13 atoms, 500 k-points, bands at 140 k-points, spin-polarised): 38 s on 16 vCPUs (AMD EPYC).", "r²SCAN single point with density of states (13 atoms, 6×6×6 k-mesh, 12×12×12 k-mesh for the density of states, spin-polarised): 30 s on 16 vCPUs (AMD EPYC).", "r²SCAN+SOC single point with density of states (13 atoms, 6×6×6 k-mesh, 12×12×12 k-mesh for the density of states): 3.3 min on 16 vCPUs (AMD EPYC).", "Together these used 18 vCPU-hours."]}}